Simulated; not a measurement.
{"formula": "La3MnInS7", "space_group": "P6_3", "property": "piezoelectric response", "method": {"name": "r²SCAN, from the Berry phases and stresses of strained cells, the Born charges and the vibrations at Γ, at 0 K, with those charges from Berry phases, and with the electronic permittivity in HSE06, in its magnetic order", "program": "dft", "known_error": "In our tests of r²SCAN on three crystals like wurtzite, d₃₃ was 2 to 20% from the measured one, and a soft crystal's coefficients, or those whose electrons' and atoms' parts largely cancel, can be much further off; none of those tests was on a magnet."}, "notes": ["Perturbation theory here doesn't take r²SCAN with spin, so the electronic permittivity, on which k² and g rest in part, is HSE06's. In our tests HSE06's electronic permittivity was 5% below the measured one in MnO, and 7 to 25% below PBEsol+U's in four oxides.", "The coefficients are the independent ones of one domain, in Voigt's notation, with x along a and y in the plane of a and b. e is for a held strain, and d for a free crystal. Both change sign in the inverted crystal.", "The remaining notes are on the crystal's structure and ground state.", "r²SCAN can choose the wrong magnetic order, or give one to a crystal that really has none."], "caution": "The crystal's structure or ground state is in some doubt; see the notes after the results.", "values": {"largest_longitudinal_e_C_per_m2": 1.52, "largest_longitudinal_d_pC_per_N": 38.5, "largest_shear_d_pC_per_N": 38.7, "size_of_hydrostatic_d_pC_per_N": 15.1, "largest_longitudinal_g_mV_m_per_N": 156, "largest_thickness_coupling_k2_percent": 16.0, "largest_shear_thickness_coupling_k2_percent": 11.9, "largest_clamped_film_e31f_C_per_m2": 0.94, "largest_harvesting_figure_GPa": 4.0, "e_C_per_m2": {"e14": -0.04, "e15": 0.0, "e31": -0.02, "e33": -1.52}, "d_pC_per_N": {"d14": -1.1, "d15": 0.2, "d31": 11.7, "d33": -38.5}, "elastic_constants_GPa": {"C11": 99.9, "C12": 32.7, "C13": 40.9, "C33": 64.3, "C44": 31.3}}, "structure": {"cell": {"a": 10.237, "c": 6.33}, "sites": [["La", "6c", 0.1473, 0.375, 0], ["Mn", "2a", 0, 0, 0.3006], ["In", "2b", "1/3", "2/3", 0.4268], ["S", "2b", "1/3", "2/3", 0.8064], ["S", "6c", 0.0846, 0.5711, 0.2591], ["S", "6c", 0.095, 0.2321, 0.5672]], "relaxed_in": "r²SCAN", "starting_structure": "a guess, made by putting other elements into another crystal's structure, and relaxing or resizing it with learned potentials"}, "ground_state": {"method": "r²SCAN", "program": "dft", "energy_above_hull_meV_per_atom": 0, "magnetic_order": "antiferromagnetic"}, "notes_on_the_results": {"notes": ["The longitudinal e is largest in size along c, at −1.52 C/m². Of that, −0.10 comes from the electrons with the atoms held, and −1.42 from the atoms' shifts, to which the vibration at 137 cm⁻¹ (60% S and 31% Mn, by kinetic energy) gives −1.30.", "A plate's most nearly longitudinal thickness vibration has a coupling k² of up to 16.0%, with the plate's normal along c. Along it, the static permittivity with the cell held is 21.3, and the stiffness against stretching is 64 GPa. A shear thickness vibration's k² is up to 11.9%, with the normal along any direction 34° from c. Its motion is along (x, y, z) = (0.75, 0.01, −0.66) if the normal lies between x and z, with an e of 0.69 C/m² in size and a stiffness at zero field of 20.1 GPa. The static permittivity along that normal is 19.9.", "In a film that its substrate holds in the plane, the transverse coefficient e₃₁,f, which is the charge on its faces for a stretch in the plane, is up to 0.94 C/m² in size, with the film's normal along c. With that normal, e₃₁,f is +0.94 C/m² for any stretch in the plane. Of the +0.94, +0.07 comes from the electrons with the atoms held, and +0.87 from the atoms' shifts, to which the vibration at 137 cm⁻¹ (60% S and 31% Mn, by kinetic energy) gives +0.60. The harvesting figure e₃₁,f²/ε is up to 4.0 GPa, with the normal along c, where the film's relative permittivity is 25.4.", "In size, the largest longitudinal d is 38.5 pC/N, along c. The largest voltage coefficient g of a plate with electrodes on its faces, which is d over the free crystal's permittivity, both along its normal, is 156 mV m/N, along c. The largest shear coefficient of any cut is 38.7 pC/N in size, with the field along any direction 35° from c, and the shear in a plane that contains the field. The hydrostatic coefficient, which is the polarisation that an equal pressure on all sides gives, is 15.1 pC/N in size. For a field along the polar axis, in whichever sense gives the larger result, the least of the three principal strain coefficients is −11.7 pC/N.", "For comparison, the crystal was relaxed again and calculated wholly in PBEsol, with a U of 3.9 eV on Mn. Its volume there is 4.3% smaller. Its gap on the k-mesh is then 2.21 eV. That gives a largest longitudinal e of 1.77 C/m² and d of 63.2 pC/N. That relaxation, and any run in PBEsol with phonons or Berry phases, count in this record's times, but not in its values.", "The remaining notes are on the crystal's structure and ground state.", "Without a U, the gap in r²SCAN of a compound with moments on an open d shell can be several times too narrow."]}, "run_times": {"this_property": ["r²SCAN finite-difference Γ-point phonons with their ground state (24 atoms, 45 k-points, spin-polarised): 43 min on 16 vCPUs (Intel Xeon).", "r²SCAN single point with Berry-phase polarisation, 30 runs (24 atoms, spin-polarised): from 20 s to 93 s (both of those: 45 k-points) on 16 vCPUs, summing to 23 min.", "HSE06 single point (24 atoms, 12 k-points, spin-polarised): 73 s on 16 vCPUs (Intel Xeon).", "HSE06 DFPT permittivity and Born charges with their ground state (24 atoms, 12 k-points, further k-points of its own for the field's response, spin-polarised): 14 min on 32 vCPUs (Intel Xeon).", "PBEsol+U single point (24 atoms, 36 k-points, spin-polarised): 38 s on 4 vCPUs (AMD EPYC).", "PBEsol+U single point (24 atoms, 96 k-points, spin-polarised): 26 s on 16 vCPUs (AMD EPYC).", "PBEsol+U relaxation (24 atoms, 36 k-points, spin-polarised, 6 steps): 45 s on 16 vCPUs (AMD EPYC).", "PBEsol+U single point with band energies, 3 runs (24 atoms, 96 k-points, spin-polarised): from 44 s (bands at 32 k-points) to 98 s (bands at 134 k-points) on 16 vCPUs (AMD EPYC), summing to 3.9 min.", "PBEsol+U DFPT Γ-point phonons, permittivity and Born charges with their ground state (24 atoms, 45 k-points, further k-points of its own for the field's response, spin-polarised): 4.9 min on 16 vCPUs (AMD EPYC).", "PBEsol+U single point with Berry-phase polarisation, 3 runs (24 atoms, 36 k-points, spin-polarised): 70 to 76 s each on 4 vCPUs (Intel Xeon), summing to 3.7 min.", "PBEsol+U single point with Berry-phase polarisation, 2 runs (24 atoms, 36 k-points, spin-polarised): 27 to 48 s each on 16 vCPUs.", "Together these used 28 vCPU-hours."]}}